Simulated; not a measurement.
{"formula": "YbGa4", "space_group": "I4/mmm", "property": "plasma frequency and Fermi velocity", "method": {"name": "r²SCAN", "program": "The DFT code and BoltzTraP2 26.3.1", "known_error": "In our tests on 28 metals, its plasma frequencies missed the measured ones by 13% in the median and were mostly too high, most of all in the magnets Fe and FeSn, at 1.7 and 2.6 times the measured."}, "notes": ["BoltzTraP2 interpolated the bands from 9633 irreducible k-points. The sums over the Fermi surface are at 300 K, without spin–orbit coupling. The plasma frequency is Drude's, unscreened. All electrons are taken to have one mean free path λ, which isn't calculated. Correlations that make electrons heavier are left out.", "The remaining notes are on the crystal's structure and ground state.", "r²SCAN binds trivalent Yb too weakly, by about 0.6 eV for each Yb atom beyond its usual error, and divalent YbCl₂ by 0.4, in our tests against measurement. It also puts Yb's filled 4f levels too high, which narrows the gap of a compound of divalent Yb or closes it."], "structure": {"cell": {"a": 4.287, "c": 10.53}, "sites": [["Yb", "2a", 0, 0, 0], ["Ga", "4d", 0, 0.5, 0.25], ["Ga", "4e", 0, 0, 0.3852]], "relaxed_in": "r²SCAN", "starting_structure": "a calculated one from the Materials Project"}, "values": {"plasma_frequency_eV": 4.32, "rms_fermi_velocity_1e5_m_per_s": 7.49, "resistivity_times_mean_free_path_1e-16_ohm_m2": 21.0, "lowest_plasma_frequency_eV": 2.59, "highest_plasma_frequency_eV": 4.97, "resistivity_times_mean_free_path_along_best_axis_1e-16_ohm_m2": 16.4, "resistivity_times_mean_free_path_along_worst_axis_1e-16_ohm_m2": 46.8}, "ground_state": {"method": "r²SCAN", "program": "dft", "energy_above_hull_meV_per_atom": 0, "magnetic_order": "none"}, "notes_on_the_results": {"notes": ["The plasma frequency is 4.97 eV in the ab plane and 2.59 along c, with a root mean square of 4.32. On their own k-mesh, these sums have 0.25 states per eV and atom at the Fermi level.", "The resistivity times λ is 16.4 × 10⁻¹⁶ Ω m² in the ab plane and 46.8 along c, with a harmonic mean of 21.0.", "The remaining notes are on the crystal's structure and ground state.", "Spin–orbit coupling takes the ground state's density of states at the Fermi level from 0.26 to 0.41 per eV per atom."]}, "run_times": {"this_property": ["r²SCAN single point with band energies, 8 runs (5 atoms, 512 k-points): from 14 s (bands at 89 k-points) to 28 s (bands at 444 k-points) on 4 vCPUs (AMD EPYC), summing to 3.0 min.", "r²SCAN single point with band energies, 7 runs (5 atoms, 512 k-points): from 11 s (bands at 1,224 k-points) to 38 s (bands at 2,408 k-points) on 16 vCPUs (AMD EPYC), summing to 3.1 min.", "BoltzTraP2, band interpolation and Boltzmann transport, 4 runs (5 atoms, 9 bands): from 19 s (444 irreducible k-points) to 31 s (1,224 irreducible k-points) on 4 vCPUs (AMD EPYC), summing to 1.7 min.", "BoltzTraP2, band interpolation and Boltzmann transport, 2 runs (5 atoms, 9 bands): 1.9 min (3,434 irreducible k-points) and 7.8 min (9,633 irreducible k-points) on 32 vCPUs (AMD EPYC).", "Together these used 6.3 vCPU-hours."]}}